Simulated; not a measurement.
{"property": "adsorption energy", "adsorbate": "SF6", "adsorbate_name": "sulfur hexafluoride", "adsorbate_formula": "F6S", "surface": "a free monolayer of h-BN", "series": ["Adsorption of fluorinating gases on a free monolayer of h-BN, changing the gas", "Adsorption of the compounds MF6 on a free monolayer of h-BN, changing the central atom M", "Adsorption of SF6 on layered materials, changing the material"], "definition": "The energy of the slab with one adsorbate, less those of the relaxed clean slab and the free adsorbate, so that a negative one means binding. It has no zero-point, thermal or spin–orbit term.", "method": "Plane-wave PAW DFT, with a dipole correction and Gaussian smearing of 0.01 eV, extrapolated to none. r²SCAN+rVV10 relaxed the slabs at a cutoff of 570 eV with the Γ point. rev-vdW-DF2, RPBE-D3, HSE06-D3 and ωB97M-V are self-consistent single points on those structures, at 510 eV (570 for ωB97M-V). D3 is the dftd3 library's, with zero damping for RPBE and Becke–Johnson damping for HSE06. The free adsorbate is in a box, at Γ. The DFT code's cutoffs are the middle of a smooth edge, and its single points have its search for lower electronic states. The slab's runs have no spin, and that with the adsorbate was tested for a magnetic state.", "slab": "The sheet has the bulk crystal's lattice, and one atom is held so that it can't drift. Its cell has 25 B and 25 N, and one adsorbate on one side, which is 0.74 per nm².", "search": "The learned potential PET-MAD with D3 and another learned potential proposed poses from 240 starts and 48 further moves. DFT took a few steps in 10 trials, and went on to relax 4. The search was for the whole molecule, and didn't look for its reactions, whose products may lie much lower. Starts were put in contact, so a barrier may lie between the gas and a structure here.", "known_errors": "Against 9 measured energies of hydrocarbons, N₂ and CO on graphite or graphene, r²SCAN+rVV10 passed our check. It missed them by 0.01 eV on average (3% of their mean), and changes between like cases by 0.02 eV (7%). The other methods' errors in the energies were 6% in rev-vdW-DF2 and 6% in RPBE-D3. None of those adsorbates had F or S, so this case counts as unchecked. In 76 adsorptions of molecules on silicon and, less often, its oxide and nitride, mostly weak ones, the mean differences from our values corrected to CCSD(T) were 8% (0.05 eV) for r²SCAN+rVV10, 10% for rev-vdW-DF2, 12% for ωB97M-V, 15% for RPBE-D3 and 17% for HSE06-D3. In 70 random cases, two searches that were at least as thorough as this one differed by over 0.05 eV in five (by up to 1.2 eV, or about 50%), and in a sixth only one of them found a minimum with the molecule whole. So a lower structure is missed in a few per cent or more. In 25 cases, 1.3 to 2 times the area moved the energy by 0.02 eV on average (1%), and 0.19 at most. In 27 cases on nine crystalline faces, a slab half as thick again moved it by 0.01 eV on average (1%) and 0.08 at most, but on rutile TiO₂(110) the thickness moved it by up to 0.3 eV (12%).", "adsorption_energy_eV": {"r²SCAN+rVV10": -0.24, "rev-vdW-DF2": -0.19, "RPBE-D3": -0.17, "HSE06-D3": -0.2, "ωB97M-V": -0.25}, "agreement": "The 5 functionals agree on the sign. They span 0.08 eV, or 33% of r²SCAN+rVV10's value.", "in_r²SCAN+rVV10": {"geometry": {"about": "A bond here is a distance within 0.4 Å of the sum of two covalent radii, or 0.3 Å with H.", "binding": "No atom of it is within bonding distance of the surface, and it has no ordinary hydrogen bond.", "pair_that_comes_nearest_to_a_bond_ang": {"adsorbate F to surface B": 3.12}, "height_of_its_lowest_F_over_the_outermost_B_and_N_ang": 2.95, "its_most_changed_bonds_free_and_adsorbed_ang": {"S–F": [[1.574, 1.573], [1.574, 1.573], [1.574, 1.573], [1.574, 1.575]]}, "largest_move_in_the_slab_but_for_H_ang": {"N": 0.04}, "shortest_distance_to_its_periodic_images_ang": 10.14}, "parts_of_the_energy_eV": {"straining_the_slab": 0.0, "straining_the_adsorbate": 0.0, "joining_the_two_in_those_shapes": -0.24}, "rVV10's_term_within_the_whole_eV": -0.17, "bader_charges_e": {"net_on_the_adsorbate's_atoms": -0.02}, "dipole_of_the_free_adsorbate_debye": 0.0, "shift_of_the_vacuum_level_on_adsorption_eV": -0.03, "structure": {"about": "In Å, from the slab's nearest atom, with z along the outward normal.", "cell_ang": [[12.503, 0.0, 0.0], [-6.251, 10.828, 0.0], [0.0, 0.0, 21.0]], "adsorbate": ["S -1.25 -0.70 3.89", "F -1.68 0.51 2.97", "F -2.52 -0.46 4.79", "F -0.42 0.28 4.79", "F -2.09 -1.68 2.98", "F 0.01 -0.94 2.98", "F -0.83 -1.91 4.80"], "nearest_atoms_of_the_slab": ["B 0.00 0.00 0.00", "B -2.50 0.00 0.00", "B -1.25 -2.17 0.00", "N -2.50 1.44 0.01", "N 1.25 -0.72 0.01", "N -2.50 -2.89 0.01", "N -1.25 -0.72 -0.01", "B -1.25 2.17 0.01", "B -3.75 -2.17 0.02", "B 1.25 -2.17 0.02", "N 0.00 1.44 0.01", "N -3.75 -0.72 0.01", "N 0.00 -2.89 0.01"]}}, "orbital_levels_from_the_vacuum_eV": {"about": "A thin slab's edges differ from a thick crystal's, and may be those of either face. An empty level within 1.2 eV of the vacuum is left out.", "r²SCAN+rVV10": {"clean_slab_over_the_whole_zone": {"highest_filled": -6.03}, "free_adsorbate": {"highest_filled": -10.69, "lowest_empty": -2.46}, "clean_slab_on_the_mesh": {"highest_filled": -6.44}, "with_the_adsorbate_on_the_mesh": {"highest_filled": -6.42, "lowest_empty": -2.54, "shares_of_those_on_the_adsorbate": [0.0, 0.98]}}, "HSE06": {"clean_slab_over_the_whole_zone": {"highest_filled": -6.57}, "free_adsorbate": {"highest_filled": -12.01, "lowest_empty": -2.0}, "clean_slab_on_the_mesh": {"highest_filled": -7.0}, "with_the_adsorbate_on_the_mesh": {"highest_filled": -6.99, "lowest_empty": -2.03, "shares_of_those_on_the_adsorbate": [0.0, 0.96]}}}, "runs_below": "They are those on the slab with its adsorbate, and any that ran out of memory. The references' had like inputs, and are left out with their warnings. The first steps were stopped after six on purpose, which the DFT code can call a failure.", "run_times": ["relaxations with a learned potential, and not DFT (57 atoms): 26 s on one shared H100.", "search for poses with the learned potential PET-MAD-S 1.6.0 and D3 (57 atoms): 638 s on 16 vCPUs (AMD EPYC).", "r²SCAN+rVV10 first steps from several poses in the DFT code, 3 runs (57 atoms): 58 to 283 s each on 8 vCPUs (AMD EPYC, Intel Xeon).", "r²SCAN+rVV10 relaxation, 4 runs (57 atoms): 22 to 141 s each on 8 vCPUs (AMD EPYC, Intel Xeon).", "r²SCAN+rVV10 single point, 2 runs (57 atoms): 46 to 114 s each on 8 vCPUs (AMD EPYC, Intel Xeon).", "rev-vdW-DF2 and RPBE single points (57 atoms): 20 s on 8 vCPUs (AMD EPYC).", "HSE06 single point (57 atoms): 165 s on 8 vCPUs (Intel Xeon).", "ωB97M-V single point (57 atoms): 649 s on 8 vCPUs (Intel Xeon)."]}